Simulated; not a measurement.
{"formula": "AuSn2As3", "space_group": "Cc", "property": "Mössbauer parameters", "of": {"nucleus": "119Sn"}, "method": {"name": "r²SCAN+rVV10", "program": "dft", "known_error": "In our tests its isomer shifts missed 27 measured ones by 0.12 mm/s on average, and its splittings were typically a quarter off, and too large for tin(II)."}, "notes": ["The parameters are for atoms at rest. Velocities are for the γ ray of 23.87 keV. The splitting has the sign of eQVzz, for the excited level's tabulated quadrupole moment Q of −132 mb (Stone, IAEA, INDC(NDS)-0833, 2021). A site's number counts its element's sites in the structure's order.", "The isomer shift is against CaSnO₃ or SnO₂, from the density at the nucleus by a straight line that is fitted to the measured shifts of 27 sites. How well it ranks similar crystals hasn't been tested.", "Spin–orbit coupling is left out, which can move the gradients at and beside Au and Sn. In our tests it moved some heavy elements' by next to nothing, and Bi's in Bi₂Se₃ by over half."], "values": {"sites": {"Sn1": {"isomer_shift_mm_per_s": 2.05, "quadrupole_splitting_mm_per_s": 0.48, "Vzz_1e21_V_per_m2": -5.75, "asymmetry": 0.15, "Vzz_axis": "towards a neighbouring As"}, "Sn2": {"isomer_shift_mm_per_s": 2.03, "quadrupole_splitting_mm_per_s": 0.54, "Vzz_1e21_V_per_m2": -6.44, "asymmetry": 0.25, "Vzz_axis": "towards a neighbouring As"}}, "mean_isomer_shift_mm_per_s": 2.04}, "structure": {"cell": {"a": 7.327, "b": 12.757, "c": 7.386, "beta": 109.32}, "sites": [["Au", "4a", 0, 0.0886, 0], ["Sn", "4a", 0.0102, 0.248, 0.5214], ["Sn", "4a", 0.0296, 0.4201, 0.021], ["As", "4a", 0.3713, 0.0828, 0.1395], ["As", "4a", 0.3955, 0.2514, 0.6383], ["As", "4a", 0.4061, 0.4266, 0.1454]], "relaxed_in": "r²SCAN+rVV10", "starting_structure": "a calculated one from the Alexandria database"}, "ground_state": {"method": "r²SCAN+rVV10", "program": "dft", "energy_above_hull_meV_per_atom": 58, "magnetic_order": "none"}, "notes_on_the_results": {"notes": ["By Löwdin's projections, Sn1's valence shell holds 1.38 s and 2.20 p electrons, of which the p orbital along the axis of Vzz holds 0.75 electrons, and the two across it 0.72 each on average; Sn2's valence shell holds 1.38 s and 2.20 p electrons, of which the p orbital along the axis of Vzz holds 0.75 electrons, and the two across it 0.73 each on average. These counts move charge from anions to cations, so they compare only between sites with like neighbours, and to about 0.03 electron. In our tests an imbalance of under 0.2 electron followed the gradient poorly. In a few test crystals an s electron was worth about +3.6 mm/s of shift, and a p electron −0.4."]}, "run_times": {"this_property": ["r²SCAN+rVV10 single point with electric field gradients, 2 runs (12 atoms): 31 s (288 k-points) and 47 s (576 k-points) on 16 vCPUs (AMD EPYC).", "r²SCAN+rVV10 single point (12 atoms, 288 k-points): 55 s on 16 vCPUs (AMD EPYC).", "Together these used 35 vCPU-minutes."]}}